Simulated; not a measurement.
{"material": "amorphous La₇₆Ti₂₄ oxide", "family": "amorphous high-κ oxides", "design": {"base": "La", "second": "Ti", "second_percent": 24, "third": null, "third_percent": 0, "fourth": null, "fourth_percent": 0, "nitrogen": 0}, "nominal_atomic_percent": {"La": 29.01, "O": 61.83, "Ti": 9.16}, "method": "One cell of this glass, which learned potentials quenched from the melt and DFT then relaxed. One cell's values scatter about the glass's. Springs kept the hot anions from pairing. So fast a quench leaves more disorder than a real glass has, and the composition may really crystallise or unmix. VASP then calculated the cells in r²SCAN+rVV10 at one k-point, without spin. A cell counts as relaxed if no force is over 0.15 eV/Å. A learned potential proposes how the ions follow a strain or a field, and directions in which it slides are pinned. That can leave one cell's modulus a fifth too high. The moduli are Voigt's averages, an upper bound. Neighbours are counted within 1.32 times the cation's usual distance to its three nearest anions, and their means are over the cations. The mean bond length averages each kind of bond's median. The formation energy is from the elements' crystals and molecules, whose runs had their own cutoff and k-meshes, with no correction. The electrons' responses are plain r²SCAN's. The spectrum is of independent electrons on a finer mesh, with the empty bands raised by HSE06's shift. Tauc's line is fitted where α is 30,000 to 200,000 per cm, and no gap is given where it ends well below the cells' lowest transitions. The index is at 633 nm, from ε∞ in a finite field, with that spectrum's dispersion.", "check_against_measurements": {"summary": "Against measurements on dense films and bulk glasses of oxides and oxynitrides, this method's mean error, and its root-mean-square error in a change, were: density 1% low and 5% (45 cases); Young's modulus 18% low and 21% (29 cases); index 1% high and 3% (34 cases); dielectric constant κ 3% low and 37% (76 cases); Tauc gap 13% low and 23% (31 cases, and 1 with no value). Over amorphous materials of all sorts, they were 1% high and 2% for 50 bond lengths, and 1% high and 13% for 53 coordination numbers. No formation energy or thermal conductivity was compared.", "properties": {"density": {"bar": "met", "least_change_taken_as_resolved": "12%"}, "Young's modulus": {"bar": "missed, with an error in a change of 21% (23% among films), against a bar of 11% and 64% for predicting no change", "least_change_taken_as_resolved": "26%"}, "refractive index": {"bar": "missed, with an error in a change of 4.1% among films, against a bar of 3.5% and 19% for predicting no change", "least_change_taken_as_resolved": "7%"}, "dielectric constant κ": {"bar": "missed, with an error in a change of 37% (45% among films), against a bar of 15% and 90% for predicting no change", "least_change_taken_as_resolved": "57%"}, "Tauc gap": {"bar": "missed, with an error in a change of 23%, against a bar of 9% and 39% for predicting no change", "least_change_taken_as_resolved": "26%"}, "mean bond length": {"bar": "missed, with an error in a change of 2.7% among films, against a bar of 2% and 22% for predicting no change", "least_change_taken_as_resolved": "4%"}, "mean coordination number": {"bar": "missed, with an error in a change of 13% (15% among films), against a bar of 10% and 69% for predicting no change", "least_change_taken_as_resolved": "17%"}}}, "known_limit": "In the comparison with measurements, five of nine films with much La or Zr had a calculated κ of 1.6 to 1.8 times the measured one, though two of LaLuO₃ had a third too little. So a rise in κ that comes from adding either may not be real.", "atoms_in_the_cell": {"La": 28, "O": 60, "Ti": 9}, "density_g_per_cm3": 5.787, "youngs_modulus_gpa": 86.579, "mean_coordination": 6.486, "mean_bond_length_angstrom": 2.361, "formation_energy_ev_per_atom": -3.641, "static_dielectric_constant": 23.798, "refractive_index": 2.108, "tauc_gap_ev": 4.689, "bulk_modulus_gpa": 88.359, "shear_modulus_gpa": 32.386, "electronic_dielectric_constant": 4.282, "hse06_gap_between_levels_at_gamma_ev": 4.522, "failures": [], "structure_from_the_learned_potential": {"cubic_cell_side_angstrom": 11.5, "positions_angstrom": {"La": [[7.09, 3.535, 10.915], [10.193, 8.809, 1.868], [1.857, 5.867, 7.327], [1.328, 0.804, 8.012], [4.069, 5.758, 1.856], [6.763, 8.735, 0.089], [7.845, 0.37, 0.977], [9.969, 0.179, 4.38], [1.687, 0.026, 4.008], [4.192, 0.951, 1.703], [10.168, 6.052, 5.181], [8.8, 10.479, 9.405], [1.899, 8.115, 3.993], [4.886, 6.459, 9.593], [3.313, 3.306, 10.797], [3.009, 9.137, 0.387], [4.355, 3.224, 7.277], [6.496, 3.086, 3.688], [5.202, 9.714, 3.61], [10.087, 2.98, 2.295], [9.14, 6.776, 9.003], [11.198, 9.311, 6.766], [2.155, 3.294, 4.15], [4.819, 0.171, 9.568], [7.691, 1.444, 6.736], [0.588, 0.425, 0.444], [5.363, 6.653, 5.463], [0.185, 4.833, 10.644]], "O": [[3.303, 10.143, 5.177], [5.072, 0.495, 4.378], [11.053, 0.458, 9.658], [2.972, 0.044, 11.279], [4.229, 3.211, 2.85], [9.563, 4.001, 9.83], [2.919, 1.486, 5.907], [4.16, 7.517, 3.732], [0.682, 7.369, 5.884], [11.114, 2.49, 11.45], [7.793, 7.043, 4.588], [7.168, 5.46, 9.435], [7.609, 8.376, 9.52], [5.236, 1.942, 11.27], [3.554, 7.647, 7.322], [1.837, 5.426, 3.424], [7.729, 2.693, 1.614], [8.194, 1.607, 4.485], [2.065, 4.936, 0.678], [2.003, 7.619, 9.708], [11.152, 6.989, 3.124], [9.676, 2.221, 7.798], [0.194, 9.833, 3.613], [10.962, 4.908, 1.394], [0.011, 2.088, 3.929], [8.89, 4.951, 7.171], [8.829, 4.776, 3.459], [0.557, 9.529, 0.036], [6.672, 2.986, 8.582], [1.9, 7.461, 1.676], [5.474, 0.829, 7.162], [2.003, 1.461, 2.131], [10.056, 0.438, 1.969], [9.295, 7.863, 6.5], [6.796, 10.891, 10.406], [3.331, 4.797, 8.973], [6.094, 5.454, 3.177], [0.293, 11.44, 6.08], [6.292, 8.932, 5.663], [1.26, 9.718, 8.51], [8.128, 7.337, 1.649], [3.276, 4.669, 5.827], [3.116, 10.214, 2.471], [10.413, 8.812, 8.932], [8.743, 10.547, 6.512], [8.668, 9.61, 3.908], [8.946, 9.877, 0.233], [5.636, 5.531, 7.445], [3.443, 10.78, 7.717], [0.411, 3.076, 8.794], [3.267, 1.947, 8.903], [6.598, 3.543, 6.029], [10.888, 7.104, 10.879], [4.271, 9.165, 9.718], [0.022, 4.249, 6.157], [5.944, 10.585, 1.594], [8.567, 1.436, 10.429], [11.238, 5.659, 8.387], [5.024, 4.78, 11.283], [4.76, 7.505, 0.448]], "Ti": [[4.164, 0.125, 6.006], [3.041, 9.061, 8.371], [10.124, 2.141, 9.835], [7.153, 4.529, 7.742], [0.841, 5.95, 2.015], [7.76, 6.183, 3.012], [10.613, 3.917, 7.694], [8.11, 8.999, 5.534], [0.37, 8.441, 10.079]]}}, "structure_relaxed_by_dft": {"cubic_cell_side_angstrom": 11.485, "positions_angstrom": {"La": [[7.081, 3.518, 10.898], [10.165, 8.847, 1.901], [1.862, 5.859, 7.294], [1.335, 0.794, 8.021], [4.068, 5.752, 1.86], [6.762, 8.711, 0.076], [7.832, 0.362, 0.962], [9.947, 0.197, 4.407], [1.674, 0.025, 4.014], [4.169, 0.952, 1.694], [10.165, 6.044, 5.173], [8.784, 10.456, 9.363], [1.893, 8.092, 3.974], [4.861, 6.466, 9.58], [3.321, 3.297, 10.798], [3.013, 9.115, 0.38], [4.352, 3.225, 7.271], [6.477, 3.074, 3.685], [5.195, 9.706, 3.615], [10.065, 2.965, 2.292], [9.149, 6.754, 8.994], [11.186, 9.301, 6.747], [2.15, 3.303, 4.124], [4.816, 0.169, 9.554], [7.668, 1.462, 6.73], [0.58, 0.417, 0.438], [5.366, 6.615, 5.459], [0.197, 4.792, 10.628]], "O": [[3.302, 10.149, 5.166], [5.075, 0.521, 4.355], [11.017, 0.442, 9.62], [2.941, 0.063, 11.255], [4.211, 3.214, 2.809], [9.545, 4.0, 9.831], [2.925, 1.493, 5.895], [4.173, 7.509, 3.735], [0.672, 7.361, 5.875], [11.112, 2.478, 11.424], [7.786, 7.051, 4.581], [7.167, 5.45, 9.425], [7.594, 8.342, 9.493], [5.257, 1.912, 11.262], [3.562, 7.638, 7.309], [1.79, 5.438, 3.443], [7.704, 2.685, 1.62], [8.188, 1.632, 4.486], [2.057, 4.911, 0.693], [2.036, 7.638, 9.721], [11.115, 7.002, 3.096], [9.645, 2.227, 7.791], [0.179, 9.811, 3.691], [10.947, 4.887, 1.392], [0.006, 2.111, 3.925], [8.891, 4.942, 7.159], [8.85, 4.782, 3.463], [0.557, 9.515, 0.052], [6.643, 2.976, 8.566], [1.911, 7.445, 1.665], [5.476, 0.822, 7.162], [1.989, 1.456, 2.132], [10.061, 0.384, 1.991], [9.289, 7.861, 6.487], [6.796, 10.868, 10.379], [3.293, 4.803, 8.97], [6.1, 5.442, 3.176], [0.291, 11.443, 6.094], [6.276, 8.922, 5.669], [1.267, 9.707, 8.502], [8.105, 7.342, 1.655], [3.293, 4.667, 5.81], [3.093, 10.194, 2.473], [10.409, 8.794, 8.927], [8.73, 10.544, 6.502], [8.624, 9.619, 3.898], [8.943, 9.87, 0.215], [5.621, 5.529, 7.454], [3.448, 10.761, 7.692], [0.408, 3.047, 8.774], [3.261, 1.947, 8.905], [6.575, 3.563, 6.017], [10.901, 7.073, 10.857], [4.282, 9.162, 9.708], [0.038, 4.249, 6.132], [5.916, 10.554, 1.574], [8.553, 1.435, 10.419], [11.241, 5.632, 8.365], [5.024, 4.77, 11.267], [4.759, 7.492, 0.455]], "Ti": [[4.17, 0.133, 5.991], [3.049, 9.051, 8.357], [10.109, 2.135, 9.802], [7.149, 4.528, 7.747], [0.822, 5.947, 2.004], [7.763, 6.176, 3.013], [10.616, 3.913, 7.662], [8.09, 8.987, 5.527], [0.379, 8.428, 10.073]]}}, "run_times": ["melt and quench on the learned potential PET-MAD-S 1.6 (with VASP's single points, to correct its pressure), 6 runs (97 to 102 atoms): 7,246 to 12,924 s each on 4 vCPUs (AMD EPYC).", "r²SCAN+rVV10 relaxation in VASP, 6 runs (97 to 102 atoms): 504 to 4,913 s each on 16 vCPUs (AMD EPYC).", "r²SCAN response to a field in VASP, 4 runs (97 to 102 atoms): 2,452 to 7,219 s each on 16 vCPUs (AMD EPYC).", "r²SCAN+rVV10 force constants in VASP, 4 runs (97 to 102 atoms): 819 to 2,397 s each on 16 vCPUs (AMD EPYC, Intel Xeon).", "r²SCAN+rVV10 elastic constants in VASP, 6 runs (97 to 102 atoms): 1,994 to 6,605 s each on 16 vCPUs (AMD EPYC, Intel Xeon).", "HSE06 levels in VASP, 4 runs (97 to 102 atoms): 368 to 480 s each on 16 vCPUs (AMD EPYC, Intel Xeon).", "r²SCAN optical spectrum in VASP, 4 runs (97 to 102 atoms): 1,121 to 1,966 s each on 16 vCPUs (AMD EPYC)."]}